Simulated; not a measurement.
{"formula": "BaW2TeO9", "space_group": "P2_1", "property": "second-order optical susceptibility", "method": {"name": "r²SCAN perturbation theory to third order, for the electrons at low frequency with the ions held", "program": "The DFT code, with our own scripts for the figures over directions", "known_error": "In our tests on 17 crystals with gaps over 1.5 eV in r²SCAN, a main entry was typically 15% from the one measured with infrared light and at worst 3 times it, in NaNO₂, and small entries were far rougher."}, "notes": ["The response has local fields but no excitons, and keeps r²SCAN's own gap, which is about 3.7 eV on its k-mesh, though a mesh can miss the band edges.", "d is half of χ⁽²⁾, in Voigt's notation with x, y and z along a, b and c. Symmetry, and Kleinman's at low frequency, gives the entries that aren't listed, and all change sign in the inverted crystal.", "A powder's d is Kurtz and Perry's root mean square over orientations, which ignores phase matching. The largest d is a size, without its sign.", "The values leave out spin–orbit coupling.", "The remaining notes are on the crystal's structure and ground state.", "A real form can lie above another if it is made at high pressure or temperature. DFT can also misrank two forms, as r²SCAN puts rutile above anatase, and hcp Co above bcc.", "In a wide-gap oxide of Ti, V, Nb, Ta, Mo or W, the gap in r²SCAN is typically 0 to 15% below the measured edge of absorption, by our tests."], "caution": "The crystal's structure or ground state is in some doubt; see the notes after the results.", "values": {"powder_d_pm_per_V": 1.75, "largest_d_with_pump_and_harmonic_polarised_alike_pm_per_V": 3.07, "light_polarised_for_that_d": "at θ = 44° from z and φ = 117° from x", "d_pm_per_V": {"d23": -1.94, "d14": 1.27, "d22": -0.95, "d16": 0.47}, "refractive_indices_for_light_polarised": {"at θ = 18° from z and φ = 180° from x": 1.983, "at θ = 72° from z and φ = 0° from x": 2.038, "along b": 2.097}, "miller_ratio_pm_per_V": 0.055}, "structure": {"cell": {"a": 5.518, "b": 7.471, "c": 8.914, "beta": 90.38}, "sites": [["Ba", "2a", 0.2339, 0, 0.4372], ["W", "2a", 0.2797, 0.5201, 0.2638], ["W", "2a", 0.2777, 0.6985, 0.8243], ["Te", "2a", 0.1231, 0.2588, 0.9134], ["O", "2a", 0.0117, 0.144, 0.7037], ["O", "2a", 0.0399, 0.4813, 0.8289], ["O", "2a", 0.0494, 0.3413, 0.1254], ["O", "2a", 0.2074, 0.6779, 0.0564], ["O", "2a", 0.2123, 0.7195, 0.6314], ["O", "2a", 0.2692, 0.3719, 0.416], ["O", "2a", 0.4668, 0.9047, 0.8562], ["O", "2a", 0.4826, 0.0463, 0.1712], ["O", "2a", 0.478, 0.6844, 0.3334]], "relaxed_in": "r²SCAN", "starting_structure": "a measured one from the Crystallography Open Database"}, "ground_state": {"method": "r²SCAN", "program": "dft", "energy_above_hull_meV_per_atom": 8, "magnetic_order": "none"}, "notes_on_the_results": {"notes": ["Miller's ratio is the powder's d over the cube of the mean linear susceptibility. The run bounds its own numerical error at 0.01 pm/V in an entry of d.", "The remaining notes are on the crystal's structure and ground state.", "The crystal lies 8 meV per atom above another structure of this formula, in space group Pnma."]}, "run_times": {"this_property": ["r²SCAN DFPT Raman tensors and χ⁽²⁾ with their ground state (26 atoms, 18 k-points, 36-point k-mesh for the density and further k-points of its own for the field's response): 2.0 min on 16 vCPUs (AMD EPYC)."]}}